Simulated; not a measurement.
{"formula": "C15H7FO2", "space_group": "P-1", "property": "orbital make-up of the electronic states", "method": {"name": "r²SCAN+rVV10, with Löwdin's projections of the states", "program": "our DFT code", "known_error": "In our tests on 61 crystals, our DFT code and VASP agreed within 0.05 eV on a centre and 1 point on a share nine times in ten, but another choice of orbitals often changes a share by 10 to 60% of itself, and typically moves a centre by 0.1 eV, or by 0.3 for an early metal's d and 0.7 for a metal's p."}, "notes": ["Our DFT code projects the states on free atoms' orbitals, made orthogonal by Löwdin's method, and our own script averages over energy, so counts and shares are approximate.", "A shell's centre is the mean energy of the middle 80% of its filled states, over all its element's atoms, and its marks are the means around their 10% and 90% points. Its count includes its share of the bonds, so a formally empty shell has one too.", "What a shell has below the lowest energy that is counted, as in the 2s bands of N, O and F, is left out, so its count can be short.", "Energies are from the valence-band top, and states are counted down to −12 eV. A shell may have gaps between its marks, so its centre is a mean and needn't be a level. Weight in a distant band can pull a mark far out, and the centre too.", "The shares of the highest filled and the lowest empty state are means over any states that are degenerate with them. Those within 0.3 eV can differ, since a flatter band nearby can outweigh that state.", "The rest of the states lies in shells that aren't named, such as most elements' outer s, or in no orbital, as between the atoms.", "The remaining notes are on the crystal's structure and ground state.", "In a crystal of molecules, the gap in r²SCAN+rVV10 was typically 35 to 45% narrower than by G₀W₀ in our tests."], "values": {"filled_shells": {"C 2p": {"electrons_per_atom": 2.6, "centre_eV": -5.0, "lower_mark_eV": -9.5, "upper_mark_eV": -1.0}, "H 1s": {"electrons_per_atom": 0.7, "centre_eV": -5.83, "lower_mark_eV": -9.6, "upper_mark_eV": -3.1}, "O 2p": {"electrons_per_atom": 4.4, "centre_eV": -4.45, "lower_mark_eV": -9.0, "upper_mark_eV": -1.3}, "F 2p": {"electrons_per_atom": 5.2, "centre_eV": -6.37, "lower_mark_eV": -9.4, "upper_mark_eV": -3.7}}, "shares_within_0.3_eV_of_the_valence_band_top_percent": {"C 2p": 96, "F 2p": 3, "the rest": 1}, "shares_within_0.3_eV_of_the_conduction_band_bottom_percent": {"C 2p": 86, "O 2p": 11, "F 2p": 1, "the rest": 2}, "shares_of_the_highest_filled_state_percent": {"C 2p": 96, "F 2p": 3, "O 2p": 1, "the rest": 1}, "shares_of_the_lowest_empty_state_percent": {"C 2p": 87, "O 2p": 10, "the rest": 2}}, "structure": {"cell": {"a": 6.992, "b": 9.074, "c": 9.312, "alpha": 67.53, "beta": 88.64, "gamma": 67}, "sites": [["C", "2i", 0.1376, 0.131, 0.2721], ["C", "2i", 0.1534, 0.2385, 0.1209], ["C", "2i", 0.1697, 0.9586, 0.3114], ["C", "2i", 0.2001, 0.1687, 0.009], ["C", "2i", 0.2175, 0.8866, 0.2], ["C", "2i", 0.2252, 0.3904, 0.7398], ["C", "2i", 0.2301, 0.9949, 0.0532], ["C", "2i", 0.2329, 0.2304, 0.8435], ["C", "2i", 0.2644, 0.4117, 0.5869], ["C", "2i", 0.2812, 0.0907, 0.7943], ["C", "2i", 0.2819, 0.9383, 0.9282], ["C", "2i", 0.3048, 0.6548, 0.1132], ["C", "2i", 0.3101, 0.2758, 0.5383], ["C", "2i", 0.319, 0.1135, 0.6422], ["C", "2i", 0.3205, 0.7699, 0.9586], ["H", "2i", 0.1009, 0.1809, 0.3626], ["H", "2i", 0.1353, 0.3701, 0.0973], ["H", "2i", 0.1907, 0.4972, 0.7764], ["H", "2i", 0.2587, 0.536, 0.5039], ["H", "2i", 0.3388, 0.2988, 0.4183], ["H", "2i", 0.3555, 0.0067, 0.6052], ["H", "2i", 0.3678, 0.7097, 0.8758], ["O", "2i", 0.2509, 0.7195, 0.2304], ["O", "2i", 0.3342, 0.5031, 0.1523], ["F", "2i", 0.1592, 0.8583, 0.4585]], "relaxed_in": "r²SCAN+rVV10", "starting_structure": "a measured one from the Crystallography Open Database"}, "ground_state": {"method": "r²SCAN+rVV10", "program": "our DFT code", "energy_above_hull_meV_per_atom": 262, "magnetic_order": "none"}, "notes_on_the_results": {"notes": ["The remaining notes are on the crystal's structure and ground state.", "Its volume ends 6% smaller than in the measured structure from which it began. The calculation leaves out thermal and zero-point expansion."]}, "run_times": {"this_property": ["Our DFT code, r²SCAN+rVV10 single point with density of states (50 atoms, 48 k-points, 504-point k-mesh for the density of states): 1.8 min on 16 vCPUs (AMD EPYC)."]}}